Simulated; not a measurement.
{"formula": "CaPt2SnSb", "space_group": "P2_1/m", "property": "orbital make-up of the electronic states", "method": {"name": "r²SCAN, with Löwdin's projections of the states", "program": "our DFT code", "known_error": "In our tests on 61 crystals, our DFT code and VASP agreed within 0.05 eV on a centre and 1 point on a share nine times in ten, but another choice of orbitals often changes a share by 10 to 60% of itself, and typically moves a centre by 0.1 eV, or by 0.3 for an early metal's d and 0.7 for a metal's p."}, "notes": ["Our DFT code projects the states on free atoms' orbitals, made orthogonal by Löwdin's method, and our own script averages over energy, so counts and shares are approximate.", "A shell's centre is the mean energy of the middle 80% of its filled states, over all its element's atoms, and its marks are the means around their 10% and 90% points. Its count includes its share of the bonds, so a formally empty shell has one too.", "Energies are from the Fermi level, and states are counted down to −12 eV, or −17 for Sn 5s, Sn 5p, Sb 5s and Sb 5p. A shell may have gaps between its marks, so its centre is a mean and needn't be a level. Weight in a distant band can pull a mark far out, and the centre too.", "Densities of states are of both spins, and are converged to about 5%, except beside narrow peaks and in dips. Those at the Fermi level are averaged over about 0.1 eV, so beside a steep edge they take in its tail.", "The rest of the states lies in shells that aren't named, such as most elements' outer s, or in no orbital, as between the atoms. Most metals' empty p shells aren't projected on, so their neighbours' counts and shares take in part of that weight.", "The empty d shell of Ca is projected on for the shares, and not for the counts.", "The d shell of Ca is wide enough to take in part of the neighbours' states, so its weight at the Fermi level can be too high.", "These states are calculated without spin–orbit coupling, which would split Pt 5d, Sb 5p and Sn 5p."], "values": {"filled_shells": {"Pt 5d": {"electrons_per_atom": 9.2, "centre_eV": -3.7, "lower_mark_eV": -5.5, "upper_mark_eV": -1.8}, "Sn 5s": {"electrons_per_atom": 1.5, "centre_eV": -7.96, "lower_mark_eV": -10.4, "upper_mark_eV": -2.3}, "Sn 5p": {"electrons_per_atom": 2.9, "centre_eV": -3.59, "lower_mark_eV": -7.5, "upper_mark_eV": -0.7}, "Sb 5s": {"electrons_per_atom": 1.7, "centre_eV": -10.25, "lower_mark_eV": -11.5, "upper_mark_eV": -3.5}, "Sb 5p": {"electrons_per_atom": 3.7, "centre_eV": -4.08, "lower_mark_eV": -6.4, "upper_mark_eV": -0.7}}, "states_at_the_fermi_level_per_eV_per_atom": 0.39, "mean_states_per_eV_per_atom_in_ranges_from_the_fermi_level": {"−1.5 to 0 eV": 0.49, "−0.3 to 0 eV": 0.37, "0 to 0.3 eV": 0.4, "0 to 1.5 eV": 0.35}, "shares_at_the_fermi_level_percent": {"Pt 5d": 28, "Sb 5p": 24, "Sn 5p": 16, "Ca 3d": 15, "Sn 5s": 3, "Sb 5s": 2, "the rest": 12}, "states_at_the_fermi_level_per_eV_per_atom_of_its_element": {"Ca 3d": 0.29, "Pt 5d": 0.27, "Sn 5s": 0.051, "Sn 5p": 0.31, "Sb 5s": 0.045, "Sb 5p": 0.46}}, "structure": {"cell": {"a": 4.63, "b": 4.536, "c": 10.666, "beta": 93.24}, "sites": [["Ca", "2e", 0.2401, 0.25, 0.2405], ["Pt", "2e", 0.2695, 0.25, 0.6311], ["Pt", "2e", 0.81, 0.25, 0.0035], ["Sn", "2e", 0.7528, 0.25, 0.5026], ["Sb", "2e", 0.2941, 0.25, 0.875]], "relaxed_in": "r²SCAN", "starting_structure": "a calculated one from the Open Quantum Materials Database"}, "ground_state": {"method": "r²SCAN", "program": "our DFT code", "energy_above_hull_meV_per_atom": 79, "magnetic_order": "none"}, "notes_on_the_results": {"notes": ["Within 1.5 eV of the Fermi level the density of states, per eV and atom and averaged over about 0.1 eV, is highest (0.58) at −1.40 eV. Within 1.5 eV of the Fermi level it is lowest (0.22) at the upper end of that range."]}, "run_times": {"this_property": ["Our DFT code, r²SCAN single point with density of states, 2 runs (10 atoms, 256 k-points, 1,470-point k-mesh for the density of states): 76 to 83 s each on 16 vCPUs (Intel Xeon).", "Of these, the runs added for the analysis of the shells (methods run: r²SCAN) used 22 vCPU-minutes.", "Of these, the runs added for the analysis of the Fermi level (methods run: r²SCAN) used 20 vCPU-minutes.", "A calculation may also rest on runs that weren't added for it."]}}